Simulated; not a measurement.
{"formula": "CaEu(CN2)Br2", "space_group": "Cm", "property": "electric field gradients and quadrupole couplings", "method": {"name": "r²SCAN", "program": "dft", "known_error": "In our tests on 74 crystals, none a known magnet or with a U, 83 quadrupole couplings lay typically 10% from the measured ones, but small ones can be far off, and in four salts with nearly degenerate d orbitals Fe's Mössbauer splittings were mostly 1.6 to 3 times too large."}, "notes": ["The gradients are for atoms at rest. Vzz is the tensor's principal value of largest size. A coupling is the size of eQVzz/h, for the isotope's tabulated quadrupole moment Q (Stone, IAEA, INDC(NDS)-0833, 2021). A site's number counts its element's sites in the structure's order.", "Spin–orbit coupling is left out, which can move the gradients at and beside Eu. In our tests it moved some heavy elements' by next to nothing, and Bi's in Bi₂Se₃ by over half.", "We haven't compared a gradient at Eu with measurement, so the known error doesn't cover it.", "The gradients are those of the magnetic state, whose order, uneven filling of the orbitals or slight distortion can give a site a gradient or an asymmetry that the structure's symmetry forbids. Where it makes a site's atoms differ, the largest is given. An NQR line leaves out the hyperfine field of that order, which would split it.", "The remaining notes are on the crystal's structure and ground state.", "r²SCAN can make the volume of a compound of divalent Eu 5% too small.", "r²SCAN puts europium's filled 4f states too high, so the real gap may be much wider than r²SCAN's.", "r²SCAN can choose the wrong magnetic order, or give one to a crystal that really has none."], "caution": "Some of these results are doubtful; see the notes after them.", "structure": {"cell": {"a": 9.731, "b": 4.164, "c": 7.41, "beta": 97.51}, "sites": [["Ca", "2a", 0, 0, 0], ["Eu", "2a", 0.3673, 0, 0.5746], ["C", "2a", 0.686, 0, 0.7989], ["N", "2a", 0.5696, 0, 0.8469], ["N", "2a", 0.8025, 0, 0.7514], ["Br", "2a", 0.0585, 0, 0.434], ["Br", "2a", 0.3134, 0, 0.1347]], "relaxed_in": "r²SCAN", "starting_structure": "a calculated one from the Open Quantum Materials Database"}, "values": {"sites": {"Ca": {"Vzz_1e21_V_per_m2": 1.35, "asymmetry": 0.87, "isotope": "43Ca", "quadrupole_coupling_size_MHz": 1.34, "highest_NQR_line_MHz": 0.263}, "Eu": {"Vzz_1e21_V_per_m2": -3.51, "asymmetry": 0.96, "isotope": "151Eu", "quadrupole_coupling_size_MHz": 76.6, "highest_NQR_line_MHz": 20.4}, "C": {"Vzz_1e21_V_per_m2": -4.21, "asymmetry": 0.05}, "N1": {"Vzz_1e21_V_per_m2": 1.3, "asymmetry": 0.26, "isotope": "14N", "quadrupole_coupling_size_MHz": 0.643, "highest_NQR_line_MHz": 0.524}, "N2": {"Vzz_1e21_V_per_m2": 1.5, "asymmetry": 0.18, "isotope": "14N", "quadrupole_coupling_size_MHz": 0.74, "highest_NQR_line_MHz": 0.589}, "Br1": {"Vzz_1e21_V_per_m2": -2.22, "asymmetry": 0.61, "Vzz_axis": "along b", "isotope": "79Br", "quadrupole_coupling_size_MHz": 16.5, "highest_NQR_line_MHz": 8.78}, "Br2": {"Vzz_1e21_V_per_m2": 3.52, "asymmetry": 0.02, "Vzz_axis": "along a", "isotope": "79Br", "quadrupole_coupling_size_MHz": 26.3, "highest_NQR_line_MHz": 13.1}}}, "ground_state": {"method": "r²SCAN", "program": "dft", "energy_above_hull_meV_per_atom": 14, "magnetic_order": "ferromagnetic", "kind_of_order_is_decided_in_this_method": false}, "notes_on_the_results": {"notes": ["By Löwdin's projections, Br1's p orbital along the axis of Vzz holds 1.82 electrons, and the two across it 1.80 each on average; Br2's p orbital along the axis of Vzz holds 1.82 electrons, and the two across it 1.84 each on average. These counts move charge from anions to cations, so they compare only between sites with like neighbours, and to about 0.03 electron. In our tests an imbalance of under 0.2 electron followed the gradient poorly.", "Where the asymmetry is near 1, Vzz's sign and axis say little.", "The remaining notes are on the crystal's structure and ground state.", "The magnetic order is undecided, since the lowest states are too close to rank with confidence.", "The gap depends on the order: in r²SCAN and on the same k-points, another state, with opposed spins and no net moment, has a gap that is 0.08 eV wider."]}, "run_times": {"this_property": ["r²SCAN single point with electric field gradients (7 atoms, 288 k-points, spin-polarised): 29 s on 16 vCPUs (Intel Xeon).", "r²SCAN single point (7 atoms, 288 k-points, spin-polarised): 35 s on 16 vCPUs (Intel Xeon).", "Together these used 17 vCPU-minutes."]}}